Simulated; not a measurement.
{"material": "perovskite SrTiO₃ with 1 Bi for Sr and 1 Li for Sr in 8 formula units, in the lowest arrangement found, stress-free", "wanted": "its permittivity, soft modes and gap, as a capacitor's dielectric", "series": ["perovskite SrTiO₃ with 1 M for Sr and 1 Li for Sr in 8 formula units, in the lowest arrangement found, stress-free: M changes", "perovskite SrTiO₃ with n times 1 Bi for Sr and 1 Li for Sr, in the lowest arrangement found, stress-free: the share changes", "perovskite SrTiO₃ with 1 Bi for Sr and 1 M for Sr in 8 formula units, in the lowest arrangement found, stress-free: M changes", "perovskite SrTiO₃ with 1 Bi for Sr in 8 formula units, made neutral, in the lowest arrangement found, stress-free: what makes it neutral changes", "perovskite ATiO₃ with 1 Bi for A and 1 Li for A in 8 formula units, in the lowest arrangement found, stress-free: A changes", "perovskite SrMO₃ with 1 Bi for Sr and 1 Li for Sr in 8 formula units, in the lowest arrangement found, stress-free: M changes"], "method": "Plane-wave PAW DFT in VASP 6.6.1 (a patched build, r10), at 0 K and without spin, in a neutral periodic cell, Sr₆BiLiTi₈O₂₄. It has a cutoff of 600 eV, mostly the GW potentials, a correction for Pulay stress, and 8 k-points, moved a quarter of a step off Γ. The learned potential PET-MAD relaxed all 3 distinct arrangements of the added and missing atoms. It then searched for distortions from 40 shaken starts, and PBEsol relaxed its lowest 3 minima and went on from the lowest. Each functional relaxed the atoms and the lattice itself, and went on downhill wherever a vibration at Γ was unstable, alone or with a strain, whose stiffness was taken from the learned potential. So only distortions with this cell's period were tried. Force constants are by central differences: along all 117 directions in PBEsol, and along the soft and polar ones (21 in r²SCAN+rVV10 and 29 in the LDA) in the others, with PBEsol's between the rest. Optical permittivities and Born charges are by perturbation theory, which VASP doesn't have for meta-GGAs. So each permittivity that is labelled r²SCAN+rVV10 has that functional's structure and forces, but PBEsol's optical part and Born charges on that structure. For fields of 1 MV/cm, the atoms are relaxed at fixed strain under the field's forces on their zero-field Born charges, with the symmetry that the field leaves. Gaps are on a finer mesh through Γ. A hybrid's is for the r²SCAN+rVV10 structure, as PBEsol's gap there plus the hybrid's change from it on a coarse mesh. The dielectric-dependent hybrid is PBE0 with its share of exact exchange set to 1 over PBEsol's mean optical permittivity there.", "definitions": "Permittivities are relative and at fixed strain, for one domain with classical ions at 0 K, and have no part from moving walls, hopping defects or carriers. a, b and c are the conventional axes of the ideal perovskite structure, as this cell deforms them. Where it shears them, values along a, b and c are along the three perpendicular directions that lie nearest to them. A mean is a third of the trace. A numerical range is for every force constant being 0.1 eV/Å² stiffer or softer, and a permittivity is given as over a value where a direction that carries a dipole is too flat to resolve. The permittivity between two fields is the change in electric displacement over the change in field, each applied to the relaxed cell. An axis's soft mode is the lowest transverse vibration that gives at least a tenth of the ions' permittivity along it, or else the one that gives most. Where several give about a tenth, a slight change in the forces can change which that is. A negative frequency is an imaginary one. A polar distortion is one that allows a polarisation which the ions on their ideal sites wouldn't, and may be only a dopant's off-centring. Shifts are from the nearest ideal sites, less the anions' mean shift. Their polarisation has no part from the electrons, and includes that of the atoms that move around a dopant or vacancy, which isn't ferroelectricity. Space groups hold within 0.012 Å, and coordinations are Hoppe's effective ones. A cell's framework is the bonds of the cations on Ti's sites, up to 1.3 times each one's mean length. The cell counts as its phase while it keeps most of the ideal framework's bonds, gains few others, and keeps roughly its shape, so it may be tilted, distorted, or rebuilt around a dopant.", "known_errors": ["Against measurements, where the first method is judged by marks that were set beforehand. In these checks alone, a cell with any polar distortion counts as having a 1/ε of 0, since none of the measured crystals is ferroelectric.", "1/ε of titanates and KTaO₃ at room temperature, in r²SCAN+rVV10, PBEsol and the LDA: 5 values are off by a mean 46%, 61% and 32%, or with signs −43%, −61% and −12% (mark 20%). That misses. Scored again afterwards, with each polar cell's own permittivity: 5 values are off by a mean 36%, 42% and 32%, or with signs −33%, −41% and −12%.", "1/ε of rutile, titanates and BaZrO₃ under 50 K, in r²SCAN+rVV10, PBEsol and the LDA: 6 values are off by a mean 32%, 49% and 31%, or with signs −27%, −49% and −2.7% (mark 20%). That misses.", "1/ε between undoped oxides or their axes, in r²SCAN+rVV10, PBEsol and the LDA: 20 changes are off by 23%, 24% and 26% of their mean size (mark 50%); the sign is right in 20, 20 and 20 of 20 (mark 80%). That passes. Scored again afterwards, with each polar cell's own permittivity: 20 changes are off by 24%, 26% and 26% of their mean size; the sign is right in 20, 19 and 20 of 20.", "1/ε with doping or alloying, in rutile, perovskites and MgO, where Al in rutile has only a sign, in r²SCAN+rVV10, PBEsol and the LDA: 7 changes are off by 132%, 122% and 136% of their mean size (mark 50%); the sign is right in 8, 5 and 7 of 10 (mark 80%). That misses. Scored again afterwards, with each polar cell's own permittivity: 7 changes are off by 62%, 72% and 63% of their mean size; the sign is right in 8, 6 and 7 of 10.", "Whether a crystal, alloy or strained film is ferroelectric when cold, in r²SCAN+rVV10, PBEsol and the LDA: it's right in 17, 15 and 17 of 19 (mark 80%). That passes.", "SrTiO₃'s permittivity between ±1 MV/cm at room temperature, from a fit that is probably extrapolated, and which of two directions in rutile a field lowers more, in r²SCAN+rVV10, PBEsol and the LDA: 1 value is off by 39%, 54% and 17%, or with signs 39%, 54% and 17% (mark 30%); the sign is right in 1, 1 and 1 of 1 (mark 100%). That misses.", "Undoped oxides' soft modes at room temperature, in r²SCAN+rVV10, PBEsol and the LDA: 11 values are off by a mean 17%, 27% and 15%, or with signs −14%, −27% and −9% (mark 15%). That misses.", "Undoped oxides' lattice constants at room temperature, in r²SCAN+rVV10, PBEsol and the LDA: 12 values are off by a mean 0.2%, 0.3% and 1.2%, or with signs −0.2%, −0.3% and −1.2% (mark 0.5%). That passes.", "Undoped oxides' optical permittivity, which for the first method is PBEsol's on its structure, in r²SCAN+rVV10, PBEsol and the LDA: 7 values are off by a mean 15%, 16% and 15%, or with signs 15%, 16% and 15% (mark 10%). That misses.", "Undoped oxides' gaps, mostly optical ones, in HSE06, the dielectric-dependent hybrid, r²SCAN+rVV10, PBEsol and the LDA: 18 values are off by a mean 8%, 6%, 29%, 42% and 40%, or with signs −2.6%, 3.0%, −29%, −42% and −40% (mark 10%); 11 changes are off by 38%, 20%, 38%, 48% and 43% of their mean size (mark 50%); the sign is right in 10, 11, 10, 9 and 10 of 11 (mark 80%). That passes.", "Undoped SrTiO₃ is slightly ferroelectric here in r²SCAN+rVV10 and PBEsol, but not in the LDA, so a change that undoes this can raise its permittivity. The real crystal isn't polar even when cold, because of its ions' quantum motion, which is left out here.", "A ferroelectric cell's permittivity is that of one frozen domain. So a dopant or strain that makes it more polar can lower it here, and yet raise it at room temperature, by bringing the Curie point nearer. No such permittivity has a check against measurements.", "A finer k-mesh moved a soft mode's force constant by up to 0.1 eV/Å² in rutile, anatase and SrTiO₃, which is about 3% of a permittivity of 100, and 30% of one of 1,000. Equivalent axes can differ by as much. Four cases were repeated whole on finer meshes, which moved their gaps by under 1%.", "In the first 63 repeats in Quantum ESPRESSO, with other potentials, PBEsol's 1/ε differed by a median 3%. Soft crystals differed more: KTaO₃'s permittivity was about 330 here and 2,500 there, and BaO's 109 and 75.", "A doped cell is one arrangement, and not an average over them. So the arrangement, and the cell's shape, can decide the sign of a change, and of a trend with the share.", "The learned potential slightly favours polar forms. Of the first 135 cells that were searched again from another seed, two ended lower, by 1 and 4 meV per formula unit. "], "doubts": ["Some of these results are doubtful; see the notes after them."], "static_permittivity_along_a_b_c": {"r²SCAN+rVV10": [98.7, 98.7, 28.0], "PBEsol": [104, 104, 28.6]}, "mean_static_permittivity": {"r²SCAN+rVV10": 75.2, "PBEsol": 78.7}, "optical_permittivity_along_a_b_c": {"PBEsol on the r²SCAN+rVV10 structure": [6.07, 6.07, 5.54], "PBEsol": [6.05, 6.05, 5.5]}, "along b (the most polarisable axis in PBEsol)": {"static_permittivity's_numerical_range": {"r²SCAN+rVV10": [94.6, 104], "PBEsol": [99.0, 109]}, "permittivity_between_fields_of_±1_MV_per_cm": {"r²SCAN+rVV10": 91.2, "PBEsol": 97.9}, "polarisation_gained_in_each_field_uC_per_cm2": {"r²SCAN+rVV10": [7.99, 7.99], "PBEsol": [8.58, 8.58]}, "energy_stored_in_each_field_J_per_cm3": {"r²SCAN+rVV10": [3.84, 3.84], "PBEsol": [4.16, 4.16]}}, "its_share_of_the_ions'_permittivity": {"r²SCAN+rVV10": [0.12, 0.12, 0.26], "PBEsol": [0.1, 0.1, 0.12]}, "the_cell's_lowest_and_highest_optical_vibration_per_cm": {"PBEsol": [40, 828]}, "gap_eV": {"r²SCAN+rVV10": 2.45, "PBEsol": 2.05, "HSE06": 3.6, "dielectric-dependent hybrid": 3.6}, "dielectric-dependent_hybrid's_share_of_exact_exchange": 0.17, "space_group": {"r²SCAN+rVV10": "P4mm, with a polar distortion", "PBEsol": "P4mm, with a polar distortion", "LDA": "Pmm2, with a polar distortion"}, "a_b_c_A": {"r²SCAN+rVV10": [3.881, 3.881, 3.957], "PBEsol": [3.874, 3.874, 3.961]}, "angles_deg": {"r²SCAN+rVV10": [90.0, 90.0, 90.0], "PBEsol": [90.0, 90.0, 90.0]}, "volume_per_formula_unit_A3": {"r²SCAN+rVV10": 59.61, "PBEsol": 59.44}, "mean_polar_shift_of_Ti_along_a_b_c_A": {"r²SCAN+rVV10": [0.0, 0.0, 0.19], "PBEsol": [0.0, 0.0, 0.2]}, "polarisation_of_the_ions'_shifts_by_formal_charges_uC_per_cm2": {"r²SCAN+rVV10": 36.8, "PBEsol": 38.9}, "mean_angle_at_the_anions_that_join_octahedra_deg": {"r²SCAN+rVV10": 167.9, "PBEsol": 167.2}, "what_explains_them_in_r²SCAN+rVV10": {"by_element": {"Sr": {"mean_bond_A": 2.72, "shortest_bond_A": 2.569, "coordination": 11.0, "largest_shift_A": 0.29, "mean_PBEsol_born_charge_along_a_b_c_e": [2.6, 2.6, 2.55]}, "Bi": {"mean_bond_A": 2.299, "shortest_bond_A": 2.275, "coordination": 4.4, "largest_shift_A": 0.51, "mean_PBEsol_born_charge_along_a_b_c_e": [4.49, 4.49, 3.88]}, "Li": {"mean_bond_A": 2.075, "shortest_bond_A": 2.074, "coordination": 4.0, "largest_shift_A": 1.07, "mean_PBEsol_born_charge_along_a_b_c_e": [1.11, 1.11, 1.1]}, "Ti": {"mean_bond_A": 1.932, "shortest_bond_A": 1.797, "coordination": 5.5, "largest_shift_A": 0.22, "mean_PBEsol_born_charge_along_a_b_c_e": [6.7, 6.7, 5.75]}, "O": {"largest_shift_A": 0.19, "mean_PBEsol_born_charge_along_a_b_c_e": [-3.11, -3.11, -2.76]}}, "framework's_bonds": {"ideal": 48, "lost": 0, "new": 0}, "valence_edge": {"over_the_mean_potential_at_the_oxygen_cores_eV": 122.43, "elements'_shares": {"O": 0.99}}, "conduction_edge": {"over_the_mean_potential_at_the_oxygen_cores_eV": 124.88, "elements'_shares": {"Ti": 0.96}}}, "changes": {"from": "perovskite SrTiO₃, stress-free", "1000 over the mean static permittivity": {"r²SCAN+rVV10": 11.8, "PBEsol": 9.6, "methods_agree_on_the_sign": "yes", "note": "In the LDA this change is only an estimate, since a direction in this cell is too flat to resolve. With a force constant of 0.02 eV/Å² there, 1000 over that cell's permittivity is 4.7, but it could be from 0 to 9.2."}, "the permittivity between fields of ±1 MV/cm along the most polarisable axis": {"r²SCAN+rVV10": -147.8, "PBEsol": -169.1, "methods_agree_on_the_sign": "yes"}, "the gap, in eV": {"r²SCAN+rVV10": 0.07, "PBEsol": -0.07, "HSE06": 0.11, "dielectric-dependent hybrid": 0.18, "methods_agree_on_the_sign": "no"}}, "r²SCAN+rVV10_structure": {"cell_A": [[7.763, 0.0, 0.0], [0.0, 7.763, 0.0], [0.0, 0.0, 7.914]], "fractional_positions": {"Sr": "0.0000 0.0000 0.0228; 0.0000 0.5000 0.0129; 0.0000 0.5000 0.5017; 0.5000 0.0000 0.0129; 0.5000 0.0000 0.5017; 0.5000 0.5000 0.5104", "Bi": "0.0000 0.0000 0.5515", "Li": "0.5000 0.5000 0.1220", "Ti": "0.2516 0.2516 0.2585; 0.2555 0.2555 0.7628; 0.2516 0.7484 0.2585; 0.2555 0.7445 0.7628; 0.7484 0.2516 0.2585; 0.7445 0.2555 0.7628; 0.7484 0.7484 0.2585; 0.7445 0.7445 0.7628", "O": "0.2327 0.2327 0.9877; 0.0000 0.2573 0.2489; 0.2573 0.0000 0.2489; 0.2642 0.2642 0.4896; 0.0000 0.2392 0.7175; 0.2392 0.0000 0.7175; 0.2327 0.7673 0.9877; 0.0000 0.7427 0.2489; 0.2553 0.5000 0.2274; 0.2642 0.7358 0.4896; 0.0000 0.7608 0.7175; 0.2379 0.5000 0.7486; 0.7673 0.2327 0.9877; 0.5000 0.2553 0.2274; 0.7427 0.0000 0.2489; 0.7358 0.2642 0.4896; 0.5000 0.2379 0.7486; 0.7608 0.0000 0.7175; 0.7673 0.7673 0.9877; 0.5000 0.7447 0.2274; 0.7447 0.5000 0.2274; 0.7358 0.7358 0.4896; 0.5000 0.7621 0.7486; 0.7621 0.5000 0.7486"}}, "notes_on_the_results": {"doubts": ["In r²SCAN+rVV10, PBEsol and the LDA the cell is polar, so its permittivity may be a frozen ferroelectric's, and far from that at room temperature.", "In the LDA a vibration is so flat that the space group, and the directions of any tilts or polarisation, aren't settled."]}, "run_times": ["a search with the learned potential PET-MAD (40 atoms): 340 s on 16 vCPUs (AMD EPYC).", "PBEsol relaxation in VASP, 4 runs (40 atoms): 284 to 464 s each on 32 vCPUs (AMD EPYC, Intel Xeon).", "PBEsol forces on displaced atoms in VASP, 3 runs (40 atoms): 1,085 to 1,552 s each on 32 vCPUs (AMD EPYC, Intel Xeon).", "r²SCAN+rVV10 relaxation in VASP (40 atoms): 2,671 s on 32 vCPUs (Intel Xeon).", "PBEsol permittivity and Born charges by perturbation theory in VASP, 2 runs (40 atoms): 1,389 to 2,681 s each on 32 vCPUs (AMD EPYC).", "r²SCAN+rVV10 forces on displaced atoms in VASP, 3 runs (40 atoms): 753 to 1,514 s each on 32 vCPUs (AMD EPYC).", "r²SCAN+rVV10 relaxation under constant forces in VASP, 4 runs (40 atoms): 1,054 to 1,821 s each on 32 vCPUs (AMD EPYC).", "r²SCAN+rVV10 levels on a fine mesh in VASP (40 atoms): 719 s on 32 vCPUs (AMD EPYC).", "PBEsol relaxation under constant forces in VASP (40 atoms): 391 s on 32 vCPUs (Intel Xeon).", "PBEsol levels on a fine mesh in VASP, 2 runs (40 atoms): 665 to 771 s each on 32 vCPUs (AMD EPYC).", "LDA relaxation in VASP, 2 runs (40 atoms): 491 to 531 s each on 32 vCPUs (AMD EPYC).", "LDA forces on displaced atoms in VASP, 6 runs (40 atoms): 225 to 2,004 s each on 32 vCPUs (AMD EPYC, Intel Xeon).", "LDA permittivity and Born charges by perturbation theory in VASP (40 atoms): 1,647 s on 32 vCPUs (AMD EPYC).", "LDA relaxation under constant forces in VASP (40 atoms): 461 s on 32 vCPUs (Intel Xeon).", "LDA levels on a fine mesh in VASP (40 atoms): 692 s on 32 vCPUs (AMD EPYC).", "HSE06 single point in VASP (40 atoms): 1,345 s on 32 vCPUs (AMD EPYC).", "dielectric-dependent hybrid single point in VASP (40 atoms): 1,022 s on 32 vCPUs (AMD EPYC)."]}